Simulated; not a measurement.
{"formula": "Ge2OF2", "space_group": "C2/m", "property": "Seebeck coefficient against doping and temperature", "of": {"carriers": "holes"}, "method": {"name": "Boltzmann equation at a constant relaxation time, on HSE06's bands with spin–orbit coupling, as our own script fitted them to its levels and r²SCAN's", "program": "The DFT code and BoltzTraP2 26.3.1", "known_error": "In our only tests with gaps over 1 eV in r²SCAN, on three oxides and TiCoSb, whose gaps reach 2.2 eV, it fell short of all 14 measured coefficients, typically by a third."}, "notes": ["BoltzTraP2 interpolated the bands from 432 k-points that symmetry leaves distinct, and misses further points near the edges by about 1 meV.", "Each mass is that of one parabolic band with as many holes and the same conductivity or Seebeck coefficient.", "The values without an axis are for grains of all orientations side by side. In so low a symmetry the axes are the conductivity's principal ones, which are found anew at each doping and temperature.", "While one sign of carrier conducts, the coefficient depends on how the relaxation time changes with energy, and not on its length. The second set of values has scattering in proportion to the density of states, which in doped crystals missed measurements by more, nearly always falling short, and sometimes had the wrong sign.", "The highest power factor is sought among the dopings of 10¹⁷ to 10²¹ per cm³ that give the coefficient the carriers' own sign, and leave the Fermi level within 0.5 eV of the gap.", "Doping only moves the Fermi level in the static crystal's bands, which is crude at 10²¹ per cm³. Phonon drag and polarons are left out, and whether the crystal can be so doped or so heated isn't calculated.", "The remaining notes are on the crystal's structure and ground state.", "The gap in r²SCAN+rVV10 is typically 20 to 30% too narrow, by our tests."], "values": {"net_doping_per_cm3": [1e+18, 1e+19, 1e+20, 1e+21], "seebeck_coefficient_microvolt_per_K": {"300 K": [630, 432, 243, 92], "600 K": [722, 524, 327, 140], "900 K": [762, 564, 366, 172]}, "seebeck_coefficient_with_scattering_by_density_of_states_microvolt_per_K": {"300 K": [552, 355, 169, 72], "600 K": [668, 470, 277, 118], "900 K": [725, 527, 331, 148]}, "seebeck_coefficient_by_axis_microvolt_per_K": {"best conducting": {"300 K": [614, 417, 228, 79], "600 K": [705, 507, 311, 127], "900 K": [747, 548, 351, 158]}, "second": {"300 K": [626, 428, 239, 89], "600 K": [719, 521, 324, 140], "900 K": [764, 566, 368, 190]}, "third": {"300 K": [711, 513, 319, 122], "600 K": [768, 570, 371, 164], "900 K": [791, 593, 394, 176]}}, "conductivity_over_relaxation_time_1e18_per_ohm_m_s": {"300 K": [0.026, 0.25, 2.5, 21], "600 K": [0.021, 0.21, 2.1, 19], "900 K": [0.019, 0.19, 1.9, 17]}, "conductivity_over_relaxation_time_by_axis_1e18_per_ohm_m_s": {"best conducting": {"300 K": [0.046, 0.46, 4.3, 31], "600 K": [0.033, 0.33, 3.3, 27], "900 K": [0.027, 0.27, 2.7, 24]}, "second": {"300 K": [0.021, 0.21, 2.1, 16], "600 K": [0.017, 0.17, 1.7, 15], "900 K": [0.015, 0.15, 1.5, 14]}, "third": {"300 K": [0.0094, 0.095, 1.0, 15], "600 K": [0.013, 0.13, 1.4, 15], "900 K": [0.014, 0.14, 1.4, 14]}}, "fermi_level_below_the_valence_band_top_eV": {"300 K": [-0.12, -0.06, 0.0, 0.1], "600 K": [-0.31, -0.19, -0.07, 0.09], "900 K": [-0.51, -0.33, -0.15, 0.05]}, "conductivity_mass_in_electron_masses": {"300 K": [1.1, 1.1, 1.1, 1.4], "600 K": [1.3, 1.3, 1.3, 1.5], "900 K": [1.5, 1.5, 1.5, 1.6]}, "seebeck_mass_in_electron_masses": {"300 K": [2.9, 2.9, 3.0, 3.3], "600 K": [2.9, 2.9, 2.9, 2.8], "900 K": [2.7, 2.7, 2.7, 2.5]}, "highest_power_factor_over_relaxation_time_1e10_W_per_m_K2_s": {"300 K": 20, "600 K": 39, "900 K": 51}, "doping_at_that_power_factor_per_cm3": {"300 K": 5e+20, "600 K": 7e+20, "900 K": 9e+20}, "seebeck_coefficient_at_that_power_factor_microvolt_per_K": {"300 K": 134, "600 K": 170, "900 K": 178}, "gap_of_these_bands_eV": 4.19}, "structure": {"cell": {"a": 8.697, "b": 7.783, "c": 4.743, "beta": 100.43}, "sites": [["Ge", "4g", 0, 0.1899, 0], ["Ge", "4i", 0.2772, 0, 0.5178], ["O", "4i", 0.1092, 0, 0.2015], ["F", "8j", 0.1729, 0.1713, 0.7011]], "relaxed_in": "r²SCAN+rVV10", "starting_structure": "a calculated one from the Alexandria database"}, "ground_state": {"method": "r²SCAN+rVV10", "program": "dft", "energy_above_hull_meV_per_atom": 71, "magnetic_order": "none"}, "notes_on_the_results": {"notes": ["The bands are r²SCAN's, corrected by a fit to HSE06's own levels at 44 k-points. Near the edges the fit misses a point that is left out of it by about 5 meV, on average.", "The bands have a gap of 4.19 eV, against a gap of 3.54 eV in r²SCAN with spin–orbit coupling.", "Within 0.3 eV of their top, the valence bands have maxima at a point near k = (0.21, 0.01, −0.23) (2 valleys). Here k is in the reciprocal axes of the conventional cell. Valleys with a barrier of under 15 meV between them count as one."]}, "run_times": {"this_property": ["r²SCAN single point, 2 runs (10 atoms): 8 s (60 k-points) and 15 s (256 k-points) on 4 vCPUs (AMD EPYC).", "r²SCAN single point with band energies, 3 runs (10 atoms, 60 k-points): from 13 s (bands at 65 k-points) to 20 s (bands at 130 k-points) on 4 vCPUs (AMD EPYC), summing to 48 s.", "r²SCAN+SOC single point with band energies, 8 runs (10 atoms, 60 k-points): from 6 s (bands at 12 k-points) to 28 s (bands at 102 k-points) on 16 vCPUs, summing to 1.9 min.", "Gaussian-process model of a hybrid's correction to the bands, 3 runs: 1 to 2 s each on 4 vCPUs (Intel Xeon), summing to 5 s.", "HSE06+SOC single point with band energies, 2 runs (10 atoms, 30 k-points, light settings): 48 s (bands at 18 k-points) and 51 s (bands at 14 k-points) on 16 vCPUs (AMD EPYC).", "BoltzTraP2, band interpolation and Boltzmann transport (10 atoms, 7 bands, 432 irreducible k-points): 7 s on 4 vCPUs (Intel Xeon).", "BoltzTraP2, band interpolation and search for valleys (10 atoms, 7 bands, 432 irreducible k-points): 5 s on 4 vCPUs (Intel Xeon).", "Together these used 63 vCPU-minutes."]}}